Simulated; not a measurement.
{"formula": "(NH4)2Mg3(SO4)3(OH)2·2H2O", "space_group": "Cmc2_1", "property": "band gap", "method": {"name": "HSE06, without phonons or spin–orbit coupling, but for the values that name the coupling", "program": "dft"}, "values": {"band_gap_eV": 7.23, "gap_type": "direct", "valence_top_at": "Γ", "conduction_bottom_at": "Γ", "least_direct_gap_eV": 7.23, "band_gap_with_spin_orbit_eV": 7.23}, "structure": {"cell": {"a": 17.955, "b": 7.447, "c": 9.773}, "sites": [["N", "8b", 0.1943, 0.0357, 0.0023], ["H", "4a", 0, 0.1958, 0.5068], ["H", "4a", 0, 0.473, 0.7565], ["H", "8b", 0.084, 0.1664, 0.7125], ["H", "8b", 0.1631, 0.2575, 0.7113], ["H", "8b", 0.1571, 0.0532, 0.5458], ["H", "8b", 0.219, 0.0207, 0.4177], ["H", "8b", 0.1677, 0.1528, 0.9777], ["H", "8b", 0.2354, 0.059, 0.0731], ["Mg", "4a", 0, 0.1984, 0.26], ["Mg", "8b", 0.085, 0.4602, 0.5432], ["S", "4a", 0, 0.1879, 0.939], ["S", "8b", 0.1725, 0.2994, 0.2694], ["O", "4a", 0, 0.0772, 0.8125], ["O", "4a", 0, 0.0707, 0.0606], ["O", "4a", 0, 0.3074, 0.4555], ["O", "4a", 0, 0.4531, 0.1753], ["O", "8b", 0.0672, 0.3026, 0.9363], ["O", "8b", 0.1136, 0.1605, 0.2592], ["O", "8b", 0.1189, 0.2325, 0.6549], ["O", "8b", 0.1605, 0.4091, 0.3931], ["O", "8b", 0.1711, 0.413, 0.1447], ["O", "8b", 0.2455, 0.209, 0.279]], "relaxed_in": "r²SCAN+rVV10", "starting_structure": "a measured one from the Crystallography Open Database"}, "ground_state": {"method": "r²SCAN+rVV10", "program": "dft", "energy_above_hull_meV_per_atom": 0, "band_gap_eV": 5.92, "magnetic_order": "none"}, "notes_on_the_results": {"notes": ["Spin–orbit coupling doesn't change the gap in r²SCAN on this structure, and so is taken not to change HSE06's."], "on_the_method": {"known_error": "In our tests on 19 crystals other than halides to which it gave over 6 eV, HSE06 missed the measured gap, mostly an edge of absorption, by 0.65 eV on average, and was usually too narrow."}}, "run_times": {"this_property": ["HSE06 single point with band energies (76 atoms, 12 k-points, bands at 4 k-points): 45 s on 32 vCPUs (AMD EPYC).", "r²SCAN single point, 2 runs (76 atoms): 16 s (3×3×3 k-mesh) and 31 s (72 k-points) on 16 vCPUs (AMD EPYC).", "r²SCAN single point with band energies, 3 runs (76 atoms, 3×3×3 k-mesh): from 21 s (bands at 10 k-points) to 41 s (bands at 34 k-points) on 16 vCPUs (AMD EPYC), summing to 84 s.", "r²SCAN+SOC single point with band energies (76 atoms, 3×3×3 k-mesh, with a search for the band edges over many further k-points): 3.8 min on 16 vCPUs (AMD EPYC).", "Together these used 2.0 vCPU-hours.", "Of these, the runs added for a study of the band edges with spin–orbit coupling (methods run: r²SCAN, r²SCAN+SOC) used 95 vCPU-minutes.", "A calculation may also rest on runs that weren't added for it."]}}